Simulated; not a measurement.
{"formula": "TiNb6Rh2", "space_group": "C2/m", "property": "electric field gradients and quadrupole couplings", "method": {"name": "r²SCAN", "program": "dft", "known_error": "In our tests on 74 crystals, 83 quadrupole couplings of various elements lay typically 10% from the measured ones, and within 25% four times in five, though small ones can be far off."}, "notes": ["The gradients are for atoms at rest. Vzz is the tensor's principal value of largest size. A coupling is the size of eQVzz/h, for the isotope's tabulated quadrupole moment Q (Stone, IAEA, INDC(NDS)-0833, 2021). A site's number counts its element's sites in the structure's order."], "caution": "Some of these results are doubtful; see the notes after them.", "values": {"sites": {"Ti": {"Vzz_1e21_V_per_m2": 0.34, "asymmetry": 0.77, "isotope": "49Ti", "quadrupole_coupling_size_MHz": 2.04, "highest_NQR_line_MHz": 0.41}, "Nb1": {"Vzz_1e21_V_per_m2": 4.05, "asymmetry": 0.45, "Vzz_axis": "at 48° to its shortest bond (to Nb)", "isotope": "93Nb", "quadrupole_coupling_size_MHz": 31.3, "highest_NQR_line_MHz": 5.13}, "Nb2": {"Vzz_1e21_V_per_m2": 4.04, "asymmetry": 0.89, "Vzz_axis": "at 38° to its shortest bond (to Nb)", "isotope": "93Nb", "quadrupole_coupling_size_MHz": 31.3, "highest_NQR_line_MHz": 4.86}, "Nb3": {"Vzz_1e21_V_per_m2": 3.8, "asymmetry": 0.13, "Vzz_axis": "along c", "isotope": "93Nb", "quadrupole_coupling_size_MHz": 29.4, "highest_NQR_line_MHz": 4.9}, "Rh": {"Vzz_1e21_V_per_m2": 7.3, "asymmetry": 0.07}}}, "structure": {"cell": {"a": 10.207, "b": 3.288, "c": 9.6, "beta": 109.99}, "sites": [["Ti", "2a", 0, 0, 0], ["Nb", "4i", 0.0048, 0, 0.6713], ["Nb", "4i", 0.3272, 0, 0.1107], ["Nb", "4i", 0.3312, 0, 0.4443], ["Rh", "4i", 0.3413, 0, 0.7862]], "relaxed_in": "r²SCAN", "starting_structure": "a calculated one from the Alexandria database"}, "ground_state": {"method": "r²SCAN", "program": "dft", "energy_above_hull_meV_per_atom": 43, "magnetic_order": "none"}, "notes_on_the_results": {"notes": ["By Löwdin's projections, Nb1's d orbitals hold 4.32 electrons, and dxy + dx²−y² − (dxz + dyz)/2 − dz² is −0.04, with z along the axis of Vzz; Nb2's d orbitals hold 4.39 electrons, and dxy + dx²−y² − (dxz + dyz)/2 − dz² is −0.18, with z along the axis of Vzz; Nb3's d orbitals hold 4.31 electrons, and dxy + dx²−y² − (dxz + dyz)/2 − dz² is +0.02, with z along the axis of Vzz. These counts move charge from anions to cations, so they compare only between sites with like neighbours, and to about 0.03 electron. A positive imbalance makes Vzz more positive, but uneven p orbitals, which aren't counted, often outweigh it.", "At Ti and Rh, a coarser mesh of k-points may change the gradient by up to a quarter, or by 0.04 × 10²¹ V/m² where it is small.", "Where the asymmetry is near 1, Vzz's sign and axis say little."]}, "run_times": {"this_property": ["r²SCAN single point with electric field gradients, 2 runs (9 atoms): 24 s (1,458 k-points) and 40 s (3,000 k-points) on 16 vCPUs (AMD EPYC).", "r²SCAN single point (9 atoms, 675 k-points): 12 s on 16 vCPUs (AMD EPYC).", "Together these used 20 vCPU-minutes."]}}